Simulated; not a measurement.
{"formula": "NiIrB", "space_group": "F-43m", "property": "orbital make-up of the electronic states", "method": {"name": "r²SCAN, with Löwdin's projections of the states", "program": "our DFT code", "known_error": "In our tests on 61 crystals, our DFT code and VASP agreed within 0.05 eV on a centre and 1 point on a share nine times in ten, but another choice of orbitals often changes a share by 10 to 60% of itself, and typically moves a centre by 0.1 eV, or by 0.3 for an early metal's d and 0.7 for a metal's p."}, "notes": ["Our DFT code projects the states on free atoms' orbitals, made orthogonal by Löwdin's method, and our own script averages over energy, so counts and shares are approximate.", "A shell's centre is the mean energy of the middle 80% of its filled states, over all its element's atoms, and its marks are the means around their 10% and 90% points. Its count includes its share of the bonds, so a formally empty shell has one too.", "Energies are from the Fermi level, and states are counted down to −12 eV, or −17 for B 2p. A shell may have gaps between its marks, so its centre is a mean and needn't be a level. Weight in a distant band can pull a mark far out, and the centre too.", "Densities of states are of both spins, and are converged to about 5%, except beside narrow peaks and in dips. Those at the Fermi level are averaged over about 0.1 eV, so beside a steep edge they take in its tail.", "The rest of the states lies in shells that aren't named, such as most elements' outer s, or in no orbital, as between the atoms. Most metals' empty p shells aren't projected on, so their neighbours' counts and shares take in part of that weight.", "These states are calculated without spin–orbit coupling, which would split Ir 5d."], "values": {"filled_shells": {"Ni 3d": {"electrons_per_atom": 8.8, "centre_eV": -2.09, "lower_mark_eV": -4.7, "upper_mark_eV": -0.8}, "Ir 5d": {"electrons_per_atom": 7.9, "centre_eV": -3.72, "lower_mark_eV": -6.8, "upper_mark_eV": -0.9}, "B 2p": {"electrons_per_atom": 2.6, "centre_eV": -5.15, "lower_mark_eV": -7.1, "upper_mark_eV": -2.3}}, "states_at_the_fermi_level_per_eV_per_atom": 0.59, "mean_states_per_eV_per_atom_in_ranges_from_the_fermi_level": {"−1.5 to 0 eV": 1.11, "−0.3 to 0 eV": 0.51, "0 to 0.3 eV": 0.61, "0 to 1.5 eV": 0.33}, "shares_at_the_fermi_level_percent": {"Ir 5d": 45, "Ni 3d": 29, "B 2p": 7, "the rest": 19}, "states_at_the_fermi_level_per_eV_per_atom_of_its_element": {"Ni 3d": 0.52, "Ir 5d": 0.8, "B 2p": 0.13}}, "structure": {"cell": {"a": 5.065}, "sites": [["Ni", "4a", 0, 0, 0], ["Ir", "4b", 0.5, 0.5, 0.5], ["B", "4c", 0.25, 0.25, 0.25]], "relaxed_in": "r²SCAN", "starting_structure": "a calculated one from the Alexandria database"}, "ground_state": {"method": "r²SCAN", "program": "our DFT code", "energy_above_hull_meV_per_atom": 2, "magnetic_order": "none"}, "notes_on_the_results": {"notes": ["Within 1.5 eV of the Fermi level the density of states, per eV and atom and averaged over about 0.1 eV, is highest (2.07) at the lower end of that range. Within 1.5 eV of the Fermi level it is lowest (0.15) at +1.15 eV."]}, "run_times": {"this_property": ["Our DFT code, r²SCAN single point with density of states (3 atoms, 12×12×12 k-mesh, 22×22×22 k-mesh for the density of states): 14 s on 4 vCPUs (Intel Xeon)."]}}